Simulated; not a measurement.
{"formula": "LaPtPO", "space_group": "P4/nmm", "property": "relaxed structure and formation energy", "method": {"name": "r²SCAN", "program": "our DFT code", "known_error": "On compounds other than oxides and halides in our tests, it missed measured formation enthalpies by 0.06 eV per atom and volumes by 1.6% on average. Its competing phases and elements may have used any of our builds. Put on one zero, their energies agreed within 0.13 meV per atom in nine of ten, but about one magnetic run in fifty ended in another state."}, "notes": ["A learned potential took the relaxation's first steps, and DFT finished it. No distortion of lower symmetry was looked for, except any that an order of spins or orbitals brings, so the crystal may be unstable against one.", "The values with spin–orbit coupling rest on a further run, with no atom moved. All the others leave it out. In our tests on six compounds, our DFT code and VASP differed by 0.01 eV per atom on average in the coupling's effect on the formation energy.", "The hull is built from a list of measured and predicted phases of these elements, in the same method. Most of those were relaxed by a learned potential and then loosely by DFT, which in a few left the potential's cell as it was.", "In our tests the cohesive energies of 22 transition metals missed by 0.4 eV per atom on average, and a compound carries its elements' errors in proportion.", "The states at the Fermi level are averaged over about 0.1 eV.", "The formation energy is relative to double hcp La, fcc Pt, black P (measured enthalpies usually start from red P or else from white P, which lies higher) and O₂ molecules.", "Our list of phases has no other structure of this formula, so none was compared."], "values": {"formation_energy_eV_per_atom": -2.098, "energy_above_hull_meV_per_atom": 73, "cohesive_energy_eV_per_atom": 6.06, "band_gap_eV": 0.0, "states_at_fermi_level_per_eV_per_atom": 0.32, "unenhanced_sommerfeld_coefficient_mJ_per_K2_per_mol_of_atoms": 0.75, "density_g_per_cm3": 8.74, "volume_Å3_per_atom": 18.09, "magnetic_order": "none", "formation_energy_with_spin_orbit_eV_per_atom": -2.087, "band_gap_with_spin_orbit_eV": 0.0, "states_at_fermi_level_with_spin_orbit_per_eV_per_atom": 0.31, "dimensions_of_bonding": 3, "is_polar": false, "nearest_neighbours_Å": {"La–O": 2.4, "Pt–P": 2.4}, "neighbours": {"La": "4 O at 2.40 Å and 4 P at 3.46 Å [2 more P at 4.08 Å]", "Pt": "4 P at 2.40 Å and 4 Pt at 2.98 Å [PtP₄ tetrahedron, angles 103 to 122°]", "P": "4 Pt at 2.40 Å and 4 La at 3.46 Å", "O": "4 La at 2.40 Å"}, "shortest_distances_of_other_pairs_Å": {"La–Pt": 3.61, "La–La": 3.77}, "lowest_mixture_of_other_formulas": [{"formula": "La2Pt4P3", "space_group": "I-4m2", "share_of_atoms": 0.474, "formation_energy_eV_per_atom": -1.27, "structure_is_by_analogy": true}, {"formula": "La2O3", "space_group": "P-3m1", "share_of_atoms": 0.263, "formation_energy_eV_per_atom": -3.683, "structure_is_from": "the Materials Project"}, {"formula": "La3O3(PO4)", "space_group": "C2/m", "share_of_atoms": 0.145, "formation_energy_eV_per_atom": -3.499, "structure_is_from": "the Materials Project"}, {"formula": "PtP2", "space_group": "Pa-3", "share_of_atoms": 0.118, "formation_energy_eV_per_atom": -0.794, "structure_is_from": "the Materials Project"}], "energy_above_that_mixture_meV_per_atom": 73}, "structure": {"origin_choice": 2, "cell": {"a": 4.211, "c": 8.164}, "sites": [["La", "2c", 0.25, 0.25, 0.3585], ["Pt", "2a", 0.75, 0.25, 0], ["P", "2c", 0.25, 0.25, 0.8583], ["O", "2b", 0.75, 0.25, 0.5]], "relaxed_in": "r²SCAN", "before_relaxation": {"source": "a calculated one from the Open Quantum Materials Database", "space_group": "P4/nmm", "origin_choice": 2, "cell": {"a": 4.207, "c": 8.158}, "sites": [["La", "2c", 0.25, 0.25, 0.3582], ["Pt", "2a", 0.75, 0.25, 0], ["P", "2c", 0.25, 0.25, 0.854], ["O", "2b", 0.75, 0.25, 0.5]]}}, "notes_on_the_results": {"notes": ["Through its 4 P and 4 O, La shares faces with 4 La, edges with 4 La and 4 Pt, and corners with 4 La and 8 Pt. Through its 4 P, Pt shares edges with 4 La and 4 Pt, and corners with 8 La and 4 Pt (Pt–P–Pt 122°).", "No lower state came from starting with parallel or opposed spins."]}, "run_times": {"relaxation_and_ground_state": ["The learned potential PET-MAD, first guess at the structure, which DFT may not use (8 atoms): 10 s on 4 vCPUs (AMD EPYC).", "Our DFT code, r²SCAN single point, 10 runs: from 8 s (8 atoms, 288 k-points, light settings) to 26 s (16 atoms, 144 k-points, spin-polarised, light settings) on 4 vCPUs (Intel Xeon), summing to 2.3 min.", "Our DFT code, r²SCAN single point, 2 runs (16 atoms, spin-polarised, light settings): 9 s (147 k-points) and 11 s (108 k-points) on 16 vCPUs (AMD EPYC).", "Our DFT code, r²SCAN relaxation (8 atoms, 294 k-points, 7 steps): 31 s on 4 vCPUs (Intel Xeon).", "Our DFT code, r²SCAN single point with band energies (8 atoms, 294 k-points, bands at 160 k-points): 11 s on 4 vCPUs (Intel Xeon).", "Our DFT code, r²SCAN single point with density of states (8 atoms, 128 k-points, 1,024-point k-mesh for the density of states): 24 s on 4 vCPUs (Intel Xeon).", "Our DFT code, r²SCAN+SOC single point with density of states (8 atoms, 128 k-points, 1,024-point k-mesh for the density of states): 14 s on 16 vCPUs (AMD EPYC).", "Together these used 23 vCPU-minutes."]}}